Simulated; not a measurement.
{"formula": "SrLa2Si6", "space_group": "P6/mmm", "property": "optical response and colour of a metal", "method": {"name": "r²SCAN", "program": "dft", "known_error": "In our tests on 21 metals, its reflectance near 633 nm missed the measured one by 4 percentage points in the median, but by 19 to 28 in copper, TiN and AuAl₂, and in an earlier test by 38 in VN."}, "notes": ["The spectrum is that of independent particles, without local fields or spin–orbit coupling. The free electrons' damping isn't calculated, but taken as 0.1 eV. The transitions between bands are smeared by 0.1 eV, and their lifetimes, which would smooth peaks and dips, are left out.", "A reflectance is a flat surface's at normal incidence, and the colour is that of its mirror reflection in daylight. They and ε are means over polarisations. The film is free-standing and has that mean ε, and the sunlight is AM1.5G. The sphere is far smaller than the wavelength, and a value for a range is a mean over photon energy.", "r²SCAN misplaces the f levels of La, so the transitions from or to them are unreliable.", "The lowest plasmon is taken as the first energy at which ε₁ rises through zero with an ε₂ under 2, or under 5 if that zero is sharp. The strongest peak of energy loss can lie far higher. Over 8 eV ε₁ often grazes zero, so the plasmon can be many eV wide, and another zero could have counted. Its energy hasn't been tested against measurement."], "values": {"unscreened_plasma_energy_of_free_electrons_eV": 5.35, "least_unscreened_plasma_energy_over_polarisations_eV": 3.48, "polarisation_of_plasmon_and_onset": "across c", "lowest_plasmon_eV": 13.91, "interband_onset_eV": null, "reflectance_percent": {"450 nm": 46, "550 nm": 57, "633 nm": 63, "650 nm": 65}, "permittivity_at_633_nm": {"ε1": -10, "ε2": 10}, "interband_ε2": {"0.5 eV": 75, "0.75 eV": 47, "1 eV": 37, "1.25 eV": 33, "1.5 eV": 19, "2 eV": 9.8, "3 eV": 9.0, "5 eV": 7.7}, "plasmonic_quality_−ε1/ε2_at_633_nm": 0.99, "colour_CIELAB": {"L*": 81, "a*": 0, "b*": 10, "C*": 10}, "sunlight_absorbed_by_an_opaque_piece_percent": 35, "daylight_through_a_10_nm_film_percent": 40, "width_of_hyperbolic_range_eV": 0.0, "absorption_of_a_small_sphere_in_water_um2_per_um3": {"400 to 700 nm": 21, "700 to 1350 nm": 4.6}, "mean_interband_ε2_from_800_to_2500_nm": 39}, "structure": {"cell": {"a": 7.139, "c": 4.488}, "sites": [["Sr", "1a", 0, 0, 0], ["La", "2c", "1/3", "2/3", 0], ["Si", "6k", 0.3352, 0, 0.5]], "relaxed_in": "r²SCAN", "starting_structure": "a calculated one from the Alexandria database"}, "ground_state": {"method": "r²SCAN", "program": "dft", "energy_above_hull_meV_per_atom": 50, "magnetic_order": "none"}, "notes_on_the_results": {"notes": ["The free electrons' plasma energy is 5.35 eV (6.1 across c and 3.5 along c). The plasmon is given for light polarised across c, where the crystal conducts best. With the transitions between bands, the lowest plasmon lies at 13.91 eV, where that polarisation's ε₁ rises through zero and ε₂, with the free electrons' part, is 0.23.", "Up to 8 eV, the mean ε₂ of the transitions between bands has a local peak of 11 at 3.8 eV. For light polarised across c, the ε₂ of the transitions between bands is already over 1 at 0.3 eV, the lowest energy that is looked at, so no onset is given. A clear window, in which it stays under 1 just above the plasmon, is looked for only where the plasmon lies under 5 eV.", "At 633 nm, by axis, ε is −16 + 11i across c and 1.8 + 8.5i along c. Depending on the polarisation, it reflects 77% across c and 36% along c, a contrast of 42 points by the unrounded values.", "The absorption of a small sphere of it in water has no strong, clear peak between 0.5 and 5 eV, but rises to 70 μm² per μm³ by 5 eV. The sphere's plasmon needs ε₁ near −3.5 and a small ε₂.", "From 1.83 eV to 4.72 eV, ε₁ is negative for one polarisation and positive for another, and that is the widest of several such stretches. But to count as hyperbolic it has to be larger in size than ε₂ in both, and no such range is 0.05 eV wide. Within that stretch it comes nearest at 2.40 eV, where ε is −8.6 + 8.8i across c and 5.4 + 8.6i along c."]}, "run_times": {"this_property": ["r²SCAN single point with independent-particle optics (9 atoms, 360 k-points, 116 bands, k·p interpolation between the k-points): 61 s on 4 vCPUs (AMD EPYC)."]}}